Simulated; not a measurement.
{"step": "TaCl2* + H* → TaCl* + HCl*", "face": "TaSi₂(10-12)", "about": "Part of a network of reactions for the thermal atomic layer deposition of TaSi2 on itself. The slab was cut from the crystal at rev-vdW-DF2's lattice (a = 4.800, c = 6.586 Å), and is 7.6 Å thick, with its lowest 52% of atoms held and Si outermost. In rev-vdW-DF2 it had the lowest surface energy of 24 endings of 6 low-index faces that aren't polar, each in its smallest cell, at chemical potentials midway between those of the film's equilibria with its two neighbouring solids. In rev-vdW-DF2's tests of this slab with Cl, CO and an adatom, a finer k-mesh than the energies' moved an energy of adsorption by up to 0.009 eV (0.6%), a wider cell (where the site was the same) by 0.01 eV (0.7%), and more held layers by 0.06 eV (3.8%), where the percentages are of those energies' mean size.", "method": "Plane-wave PAW DFT in our DFT code. rev-vdW-DF2 made the structures and vibrations, from starts that learned potentials proposed, and r²SCAN+rVV10, optB88-vdW and RPBE are single points on those structures. optB88-vdW is close kin to rev-vdW-DF2, so their agreement shows little, and RPBE has no dispersion, so it binds large fragments too weakly. A star marks what is adsorbed. Each fragment is alone in its cell on a clean face, where a film that grows is crowded and rough. Energies are electronic, with no zero-point energy unless they say so. The slab is Ta27Si60, with its lowest 45 atoms held, in a cell of 1.53 nm² by 25 Å, with a dipole correction. Its k-mesh is 2×2 shifted for structures and 3×3 shifted for energies, which are extrapolated from a Gaussian smearing of 0.2 eV. Each energy had a search for lower electronic states. rev-vdW-DF2's also tested for a magnet, and the other methods have spin only where it found one. Wavenumbers are with the slab held still, so by the reduced mass the stretch of a bond to one of its atoms is too low, by up to about half where that atom is much the lighter. Reactants and products are each at their lowest found, and apart, from runs that aren't among those timed here. Atoms count as bonded within 1.22 times the sum of their covalent radii plus 0.1 Å, and hollows of different stacking aren't told apart.", "search": "The learned potential PET-MAD began 36 scans and 80 guesses with the bonds half made, and refined the lowest, which it also tried at 24 other places. Another learned potential climbed from 32 copies of the lowest tops. DFT tried 2 of the lowest paths, and a lower one may exist. Moves between sites and conformers are taken to be faster than the step. One calculator jumped between all these structures, which is the likely cause of any warning on its trajectory's energy.", "known_errors": ["Against 15 barriers of small molecules on Ru, Rh, Ir and NiAl, derived from measurements (three are those of functionals that match molecular beams, one of them RPBE), the mean absolute error was 0.41 eV (46% of the mean size) in rev-vdW-DF2, 0.50 (55%) in r²SCAN+rVV10, 0.35 (39%) in optB88-vdW and 0.16 (18%) in RPBE. On average rev-vdW-DF2 put the 7 from the gas 0.56 eV (77%) too low, the 5 splittings on the surface 0.29 eV (31%) too low and the 3 recombinations 0.28 eV (22%) too high. In rev-vdW-DF2, 29 differences between them of over 0.2 eV (0.87 on average) were 58% off, and 86% had the right sign. So rev-vdW-DF2 missed our pass mark (0.2 eV and 25%, with differences under 50% off and 85% right in sign). RPBE met it. Trends between faces are barely tested. No measured case had a halogen, a precursor or a large ligand, or was on Mo or a silicide.", "In all 26 whole reactions that were checked against tabulated enthalpies (of metal halides, carbonyls and RuO₄), all four methods put the way from the gaseous precursor to the film too far uphill, by a mean 1.6 to 1.9 eV a molecule (47% to 57% of the mean size). Their spread doesn't show this error, and how it's shared among the steps is unknown.", "A random 162 steps were searched again on PET-MAD alone, about three times as hard and from another seed. In rev-vdW-DF2 its top was over 0.1 eV lower (about 14% of a typical barrier) in 24, and that much higher in 11. Only 10 of the lower ones were converged saddles that lead to the products, and those were at most 0.5 eV lower.", "As a test of the program alone, VASP made r²SCAN+rVV10 single points on the same structures for 1099 steps of smaller fragments without spin. Its barriers differed from our DFT code's by a mean 0.004 eV (0.6% of their mean size), and by at most 0.03."], "outcome": "The top is a saddle that was converged on DFT's forces, with a negative curvature along its mode. DFT relaxations from its two sides gave the structures before and after it. Those could stop at 0.05 eV/Å, so either may be a shelf and no true minimum.", "top_above_the_reactants_eV": {"rev-vdW-DF2": 1.54, "r²SCAN+rVV10": 1.64, "optB88-vdW": 1.56, "RPBE": 1.34, "range": "0.30 eV, 20% of their mean size (0.10 eV without RPBE)"}, "reaction_energy_eV": {"rev-vdW-DF2": 1.34, "r²SCAN+rVV10": 1.46, "optB88-vdW": 1.33, "RPBE": 0.98, "range": "0.48 eV, 38% of their mean size (0.13 eV without RPBE)", "signs": "agree"}, "rates": {"about": "By transition-state theory, at kT/h over the highest in free energy of the top and the two sides, with no tunnelling, diffusion or count of equivalent paths. Where two fragments meet, a constant is per site, and is to be multiplied by both coverages. The adsorbate's atoms vibrate harmonically on a rigid slab, with imaginary modes and those under 50 cm⁻¹ raised to that, which understates the entropy of what is loosely bound.", "°C": [200, 300, 400], "forward": {"rev-vdW-DF2_zero_point_change_to_the_top_eV": -0.08, "rev-vdW-DF2_prefactor_over_the_top_at_300_°C_per_s": "1.7e+13", "log10_rate_constant_per_s": {"rev-vdW-DF2": [-2.4, 0.4, 2.4], "r²SCAN+rVV10": [-3.4, -0.4, 1.6], "optB88-vdW": [-2.5, 0.3, 2.3], "RPBE": [-0.3, 2.1, 3.9], "range": [3.1, 2.5, 2.3], "range_without_RPBE": [1.0, 0.8, 0.8]}}, "backward": {"rev-vdW-DF2_zero_point_change_to_the_top_eV": -0.07, "rev-vdW-DF2_prefactor_over_the_top_at_300_°C_per_s": "3.8e+11", "log10_rate_constant_per_s": {"rev-vdW-DF2": [10.3, 10.5, 10.6], "r²SCAN+rVV10": [10.5, 10.7, 10.8], "optB88-vdW": [10.0, 10.3, 10.4], "RPBE": [8.5, 9.0, 9.4], "range": [2.0, 1.7, 1.4], "range_without_RPBE": [0.5, 0.4, 0.4]}}}, "in_rev-vdW-DF2": {"apart": {"TaCl2*": "Ta to 5 Si and 2 Ta; Cl to 1 Ta", "H*": "H to 1 Si and 1 Ta", "TaCl*": "Ta to 5 Si and 2 Ta", "HCl*": "no bond to the slab"}, "along_the_path": {"before": {"eV_against_the_top_on_the_structures_mesh": -1.03, "parting_Ta1–Cl2_Å": 2.48, "forming_Cl2–H4_Å": 2.43, "bonded": "Ta to 5 Si and 2 Ta; Cl to 1 Ta; H to 1 Si and 1 Ta"}, "top": {"eV_against_the_top_on_the_structures_mesh": 0.0, "parting_Ta1–Cl2_Å": 3.35, "forming_Cl2–H4_Å": 1.48, "bonded": "Ta to 5 Si and 2 Ta"}, "after": {"eV_against_the_top_on_the_structures_mesh": -0.16, "parting_Ta1–Cl2_Å": 4.69, "forming_Cl2–H4_Å": 1.31, "bonded": "Ta to 5 Si and 2 Ta"}}, "at_the_top": {"bonds_to_the_slab_Å": {"Ta1–Si(s)": [2.56, 2.57, 2.66, 2.67, 2.76], "Ta1–Ta(s)": [3.15, 3.19]}, "own_bonds_Å": {"Ta1–Cl3": 2.31, "Cl2–H4": 1.48}, "bader_charge_e": 0.3, "bader_charges_e": {"Ta1": 1.16, "Cl2": -0.43, "Cl3": -0.56, "H4": 0.14}, "work_function_eV": {"clean": 4.94, "with_it": 5.23}, "d_band_centre_of_the_bonded_atoms_when_clean_eV": 0.62, "largest_move_of_a_slab_atom_Å": 0.3, "wavenumbers_cm-1": "221i 41 46 68 85 105 130 140 358 531 570 805", "structure_Å": "Ta1 0.00 0.00 0.90; Cl2 -2.88 -0.70 2.46; Cl3 0.67 -0.25 3.09; H4 -3.75 -1.20 1.37; Si(s) -0.19 0.14 -1.66; Ta(s) -2.59 -0.80 -0.71; Ta(s) 0.58 2.66 -0.77; Si(s) 1.64 -1.42 -0.67; Si(s) -0.73 -2.50 -0.02; Si(s) 2.33 0.91 -0.02; Si(s) -1.80 1.62 0.07"}}, "run_times": ["a search for a fragment's poses with the learned potential PET-MAD (90 atoms): 541 s on 16 vCPUs (AMD EPYC).", "a search for a step's saddles with the learned potential PET-MAD (91 atoms): 4,384 s on 16 vCPUs (AMD EPYC).", "rev-vdW-DF2 search for a saddle and its ends in our DFT code, with the learned potential PET-MAD choosing the steps, 2 runs (91 atoms): 840 to 996 s each on 16 vCPUs (AMD EPYC, Intel Xeon).", "rev-vdW-DF2 relaxation of a slab in our DFT code (87 atoms): 36 s on 16 vCPUs (AMD EPYC).", "rev-vdW-DF2 single point on a slab in our DFT code, with a search for lower electronic states, 3 runs (87 to 91 atoms): 24 to 449 s each on 16 vCPUs (AMD EPYC).", "r²SCAN+rVV10 single point on a slab in our DFT code, with a search for lower electronic states, 2 runs (87 to 91 atoms): 135 to 283 s each on 16 vCPUs (AMD EPYC).", "optB88-vdW single point on a slab in our DFT code, with a search for lower electronic states, 2 runs (87 to 91 atoms): 43 to 99 s each on 16 vCPUs (AMD EPYC).", "RPBE single point on a slab in our DFT code, with a search for lower electronic states, 2 runs (87 to 91 atoms): 48 to 58 s each on 16 vCPUs (AMD EPYC).", "searches for saddles and their ends with a learned potential, and not DFT (91 atoms): 42 s on one shared H100.", "rev-vdW-DF2 force constants of an adsorbate by finite differences in our DFT code (91 atoms): 718 s on 16 vCPUs (AMD EPYC)."]}